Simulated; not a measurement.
{"formula": "NH4AgBr3", "space_group": "P-4m2", "property": "optical response and colour of a metal", "method": {"name": "r²SCAN", "program": "dft", "known_error": "In our tests on 21 metals, its reflectance near 633 nm missed the measured one by 4 percentage points in the median, but by 19 to 28 in copper, TiN and AuAl₂, and in an earlier test by 38 in VN."}, "notes": ["The spectrum is that of independent particles, without local fields or spin–orbit coupling. The free electrons' damping isn't calculated, but taken as 0.1 eV. The transitions between bands are smeared by 0.1 eV, and their lifetimes, which would smooth peaks and dips, are left out.", "A reflectance is a flat surface's at normal incidence, and the colour is that of its mirror reflection in daylight. They and ε are means over polarisations. The film is free-standing and has that mean ε, and the sunlight is AM1.5G. The sphere is far smaller than the wavelength, and a value for a range is a mean over photon energy. The dip is the lowest clear local minimum from 390 to 750 nm, and its place is only rough.", "The lowest plasmon is taken as the first energy at which ε₁ rises through zero with an ε₂ under 2, or under 5 if that zero is sharp. The strongest peak of energy loss can lie far higher."], "caution": "The crystal's structure or ground state is in some doubt; see the notes after the results.", "values": {"unscreened_plasma_energy_of_free_electrons_eV": 3.11, "polarisation_of_plasmon_and_onset": "none, as they are those of the mean ε", "lowest_plasmon_eV": 2.21, "interband_onset_eV": null, "width_of_clear_window_above_plasmon_eV": 2.55, "reflectance_percent": {"450 nm": 0, "550 nm": 15, "633 nm": 28, "650 nm": 29}, "permittivity_at_633_nm": {"ε1": -0.52, "ε2": 1.6}, "dip_in_reflectance": {"wavelength_nm": 450, "reflectance_percent": 0}, "interband_ε2": {"0.5 eV": 12, "0.75 eV": 5.9, "1 eV": 3.8, "1.25 eV": 3.6, "1.5 eV": 2.0, "2 eV": 1.4, "3 eV": 0.05, "5 eV": 1.3}, "plasmonic_quality_−ε1/ε2_at_633_nm": 0.33, "colour_CIELAB": {"L*": 47, "a*": 13, "b*": 60, "C*": 62}, "sunlight_absorbed_by_an_opaque_piece_percent": 60, "daylight_through_a_10_nm_film_percent": 89, "width_of_hyperbolic_range_eV": 0.0, "absorption_of_a_small_sphere_in_water_um2_per_um3": {"400 to 700 nm": 13, "700 to 1350 nm": 38}, "mean_interband_ε2_from_800_to_2500_nm": 5.0}, "structure": {"cell": {"a": 5.377, "c": 5.312}, "sites": [["Ag", "1a", 0, 0, 0], ["N", "1c", 0.5, 0.5, 0.5], ["H", "4k", 0.3444, 0.5, 0.3878], ["Br", "1d", 0, 0, 0.5], ["Br", "2g", 0, 0.5, 0.0227]], "relaxed_in": "r²SCAN", "starting_structure": "a calculated one from the Alexandria database"}, "ground_state": {"method": "r²SCAN", "program": "dft", "energy_above_hull_meV_per_atom": 0, "magnetic_order": "none"}, "notes_on_the_results": {"notes": ["The free electrons' plasma energy is 3.11 eV (3.1 across c and 3.2 along c). With the transitions between bands, the lowest plasmon lies at 2.21 eV, where the mean ε₁ rises through zero and ε₂, with the free electrons' part, is 1.1. By axis, the lowest plasmons are: 2.22 eV across c and 2.19 eV along c.", "Up to 8 eV, the mean ε₂ of the transitions between bands has a local peak of 12 at 0.5 eV. It is already over 1 at 0.3 eV, the lowest energy that is looked at, so no onset is given. But it falls under 1 higher up. Counting only energies below 5 eV, it stays there longest from 2.21 eV, and that stretch ends at 4.76 eV. It stays under 1 from the plasmon up to 4.76 eV, which is a clear window of 2.55 eV.", "Between 0.5 and 5 eV, a small sphere of it in water absorbs with its most prominent peak at 1.52 eV, where its cross-section for each volume is 67 μm² per μm³ and ε is −3.2 + 2.1i for the polarisation that absorbs most. The sphere's plasmon needs ε₁ near −3.5 and a small ε₂.", "The remaining notes are on the crystal's structure and ground state.", "In our runs, under 1% of the halogen-rich crystals that began from a measured structure were metals without moments. So the real crystal may distort, split its valences or take moments, and have a gap, though HSE06 seldom opened one in such a metal's own structure."]}, "run_times": {"this_property": ["r²SCAN single point with independent-particle optics (9 atoms, 392 k-points, 196-point k-mesh for the optics, 71 bands, k·p interpolation between the k-points): 64 s on 4 vCPUs (Intel Xeon)."]}}